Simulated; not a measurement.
{"formula": "BiXeF7", "space_group": "P2_1/c", "property": "relaxed structure and formation energy", "method": {"name": "r²SCAN+rVV10", "program": "dft", "known_error": "On crystals of molecules or chains in our tests, it missed measured formation enthalpies by 0.07 eV per atom and volumes by 3% on average; but in 131 F-rich crystals, r²SCAN+rVV10, mostly without a U, made every volume smaller than the measured one, by 6% on average. Its competing phases and elements may have used any of our builds. Put on one zero, their energies agreed within 0.13 meV per atom in nine of ten, but about one magnetic run in fifty ended in another state."}, "notes": ["A learned potential took the relaxation's first steps, and DFT finished it. No distortion of lower symmetry was looked for, except any that an order of spins or orbitals brings, so the crystal may be unstable against one.", "The values with spin–orbit coupling rest on a further run, with no atom moved. All the others leave it out. In our tests on four compounds of Pb, formation energies lay 0.12 eV per atom below measured enthalpies on average without the coupling, and 0.03 below with it.", "The hull is built from a list of measured and predicted phases of these elements, in the same method. Most of those were relaxed by a learned potential and then loosely by DFT, which in a few left the potential's cell as it was.", "Without spin–orbit coupling, which lowers free atoms of Tl, Pb, Bi and Po, the cohesive energy is too high.", "The cohesive energy is relative to free atoms, and not to free molecules.", "A label such as F1 counts that element's sites, in the structure's order.", "Our list of phases has no other structure of this formula, so none was compared.", "Without spin–orbit coupling, the gap in r²SCAN+rVV10 of a compound of Pb, Bi or Po can be far wider than the real one, as it is in PbTe and Bi₂Te₃.", "With spin–orbit coupling a gap in r²SCAN+rVV10 is usually too narrow, so it needn't be nearer the real one than the gap without."], "caution": "Some of these results are doubtful; see the notes after them.", "structure": {"cell": {"a": 4.991, "b": 9.644, "c": 12.556, "beta": 90.89}, "sites": [["Bi", "4e", 0.1088, 0.0206, 0.2788], ["Xe", "4e", 0.4795, 0.233, 0.0245], ["F", "4e", 0.0253, 0.6353, 0.1017], ["F", "4e", 0.0446, 0.6372, 0.3379], ["F", "4e", 0.2053, 0.1036, 0.7093], ["F", "4e", 0.2739, 0.6099, 0.6774], ["F", "4e", 0.2884, 0.5956, 0.9081], ["F", "4e", 0.2683, 0.0863, 0.9605], ["F", "4e", 0.4445, 0.1314, 0.2834]], "relaxed_in": "r²SCAN+rVV10", "before_relaxation": {"source": "a measured one from the Crystallography Open Database", "space_group": "P2_1/c", "cell": {"a": 5.235, "b": 9.946, "c": 12.333, "beta": 91.25}, "sites": [["Bi", "4e", 0.1085, 0.0172, 0.2811], ["Xe", "4e", 0.4936, 0.2356, 0.0231], ["F", "4e", 0.0072, 0.6323, 0.1004], ["F", "4e", 0.046, 0.6264, 0.3373], ["F", "4e", 0.1883, 0.0988, 0.7003], ["F", "4e", 0.2555, 0.6107, 0.6797], ["F", "4e", 0.2906, 0.5945, 0.9058], ["F", "4e", 0.299, 0.0917, 0.96], ["F", "4e", 0.4235, 0.1227, 0.2785]]}}, "values": {"formation_energy_eV_per_atom": -1.563, "energy_above_hull_meV_per_atom": 51, "cohesive_energy_eV_per_atom": 2.54, "band_gap_eV": 2.74, "gap_is_direct": false, "least_direct_gap_eV": 2.76, "density_g_per_cm3": 5.2, "volume_Å3_per_atom": 16.79, "magnetic_order": "none", "formation_energy_with_spin_orbit_eV_per_atom": -1.516, "band_gap_with_spin_orbit_eV": 2.51, "least_direct_gap_with_spin_orbit_eV": 2.56, "dimensions_of_bonding": 0, "is_polar": false, "nearest_neighbours_Å": {"Xe–F": 1.93, "Bi–F": 1.98}, "neighbours": {"Bi": "6 F (2 at 1.98, 3 at 1.99 and 1 at 2.16 Å) [BiF₆ octahedron, angles 82 to 96°]", "Xe": "2 F at 1.93 and 2.18 Å (178° apart)", "F1, F2, F3, F4 and F7": "1 Bi at 1.98 to 1.99 Å", "F5": "1 Bi at 2.16 Å and 1 Xe at 2.18 Å (Bi–F–Xe 154°)", "F6": "1 Xe at 1.93 Å"}, "lowest_mixture_of_other_formulas": [{"formula": "XeF4", "space_group": "P2_1/c", "share_of_atoms": 0.556, "formation_energy_eV_per_atom": -0.769, "structure_is_from": "the Materials Project"}, {"formula": "BiF3", "space_group": "Pnma", "share_of_atoms": 0.444, "formation_energy_eV_per_atom": -2.671, "structure_is_from": "the Materials Project"}], "energy_above_that_mixture_meV_per_atom": 51}, "measured": ["Measured at 100 K: a = 5.235 Å, b = 9.946 Å, c = 12.333 Å and β = 91.25° (Inorganic Chemistry, 2010; COD 4316543). The relaxed volume is 5.9% smaller. In the measured cell, the relaxed fractional coordinates put every atom within 0.17 Å of its measured place."], "notes_on_the_results": {"notes": ["Its volume ends 6% smaller than in the measured structure from which it began. The calculation leaves out thermal and zero-point expansion.", "The strongest bonds, judged by their lengths, form separate BiXeF₇ groups, and the shortest contact between those is F–F at 2.81 Å.", "The formation energy is relative to rhombohedral Bi, Xe atoms and F₂ molecules.", "The relaxed crystal is itself among the listed phases, one from the Materials Project, and the Materials Project or the COD lists a sample in its space group.", "No moments survive from a start with parallel spins.", "The band gap is indirect, from the zone-boundary point k = (0.5, 0, 0) to a point near k = (0.11, 0, −0.38). The least direct gap lies at a point near k = (0.12, 0, −0.31). Here k is in the reciprocal axes of the conventional cell.", "Its band edges weren't searched for again with spin–orbit coupling, so its gap with that may be too wide."]}, "run_times": {"relaxation_and_ground_state": ["The learned potential PET-MAD, first guess at the structure, which DFT may not use (36 atoms): 13 s on 4 vCPUs (AMD EPYC).", "r²SCAN+rVV10 single point (36 atoms, 16 k-points, spin-polarised): 8 s on 16 vCPUs (AMD EPYC).", "r²SCAN+rVV10 single point (36 atoms, 12 k-points): 19 s on 4 vCPUs (Intel Xeon).", "r²SCAN+rVV10 relaxation, 3 runs (36 atoms): from 11 s (72 k-points, 2 steps) to 49 s (16 k-points, 10 steps) on 16 vCPUs, summing to 75 s.", "r²SCAN+rVV10 single point with band energies, 2 runs (36 atoms, 16 k-points): 12 s (bands at 32 k-points) and 21 s (bands at 76 k-points) on 16 vCPUs (AMD EPYC).", "r²SCAN+rVV10+SOC single point with band energies (36 atoms, 12 k-points, bands at 14 k-points): 16 s on 16 vCPUs (AMD EPYC).", "Together these used 37 vCPU-minutes."]}}